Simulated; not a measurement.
{"formula": "Ba4PuS6", "space_group": "R-3c", "property": "refractive index and optical absorption", "method": {"name": "r²SCAN+rVV10 by independent particles, moved to HSE06's gap, without excitons, local fields, phonons or spin–orbit coupling", "program": "dft", "known_error": "We have no test on magnets, and in our tests on 54 other crystals with direct gaps over 1.2 eV, it missed the refractive index measured below the gap by 3% on average."}, "notes": ["Spin–orbit coupling, which is left out, splits a partly filled f shell, and may change the gap and this spectrum markedly.", "The onsets share the error of HSE06's gap. We have no test on such magnets, and in our tests on four magnetic dioxides of actinides HSE06 missed the measured gap by 0.3 eV on average.", "The remaining notes are on the crystal's structure and ground state.", "A partly filled 5f shell has several states in r²SCAN, and a calculation can end in one that is up to 0.1 eV per atom above the lowest, with another gap and another ranking of the magnetic orders.", "r²SCAN puts the filled 5f levels of plutonium too high and the empty ones too low, so the real gap may be much wider than r²SCAN's.", "r²SCAN+rVV10 can choose the wrong magnetic order, or give one to a crystal that really has none."], "caution": "Some of these results are doubtful; see the notes after them.", "values": {"refractive_index_at_long_wavelengths": 2.25, "electronic_permittivity": 5.05, "refractive_index_at_589_nm": 2.39, "refractive_index_at_589_nm_by_polarisation": {"across c": 2.36, "along c": 2.46}, "birefringence_at_long_wavelengths": 0.065, "birefringence_at_589_nm": 0.094, "abbe_number": null, "onset_of_direct_absorption_at_1_per_μm_eV": 2.57, "onset_above_band_gap_eV": 0.33, "onset_of_direct_absorption_at_10_per_μm_eV": 3.04, "direct_absorption_at_589_nm_per_μm": 0, "efficiency_of_an_ideal_solar_cell_0.5_μm_thick_by_direct_absorption_percent": 11.4}, "structure": {"cell": {"a": 12.158, "c": 15.184}, "sites": [["Ba", "6a", 0, 0, 0.25], ["Ba", "18e", 0.3716, 0, 0.25], ["Pu", "6b", 0, 0, 0], ["S", "36f", 0.0267, 0.1914, 0.396]], "relaxed_in": "r²SCAN+rVV10", "starting_structure": "a guess, made by putting other elements into another crystal's structure, and relaxing or resizing it with learned potentials"}, "ground_state": {"method": "r²SCAN+rVV10", "program": "dft", "energy_above_hull_meV_per_atom": 0, "magnetic_order": "antiferromagnetic"}, "notes_on_the_results": {"notes": ["Every transition is moved up by 1.20 eV, which makes the least direct gap 2.26 eV, as in HSE06. That is also its band gap, to within 0.02 eV.", "The transition across r²SCAN+rVV10's least direct gap, at Γ, is forbidden or nearly so: its Kane energy 2|p|²/m is under 0.01 eV. The first transition at that point whose mean Kane energy is 1 eV or more lies 2.26 eV higher.", "Direct absorption that is under 1 per μm, but can still matter in a thick piece, begins at the least direct gap of 2.26 eV.", "Up to 9 eV, the mean ε₂, smoothed by 0.1 eV, has peaks of 1.9 at 3.2 eV and 7.0 at 7.5 eV.", "The mean index rises by 0.1996 from 656 to 486 nm, for an Abbe number of 7.0, which doesn't count, since the crystal absorbs at or near those wavelengths.", "Sunlight (AM1.5G) offers 9.9 mA/cm² above the band gap of 2.24 eV, of which a film 500 nm thick on a mirror, with no reflection at its front, absorbs 6.4. With only the radiative loss of a perfect absorber with that gap, a film's efficiency would be 11.4%. That is as uncertain as the absorption near the edge.", "The shift exceeds the gap that it corrects, so the strength of the absorption near the edge is uncertain. Where that absorption is strong, the index is uncertain too, even at long wavelengths. In a magnet one shift for all transitions is crude, and those within an ion's own shell, which colour many such crystals, are missing. With Pu, spin–orbit coupling could lower the edge by anything from almost nothing to about 1.2 eV, and no value from this spectrum is corrected for that. If p, d or f levels of Pu form a band edge, spin–orbit coupling mixes them, which can brighten a weak or forbidden transition, though not one that parity forbids. r²SCAN+rVV10 misplaces the f levels of Pu, so the transitions from or to them are unreliable.", "The remaining notes are on the crystal's structure and ground state.", "The ground state's moments on plutonium are the spins alone, without the orbital moments that spin–orbit coupling brings. The real moments on plutonium, and their order, may be quite different, or they may vanish.", "The spins lie 7.5 Å or more apart and hardly couple, so they would be paramagnetic at all but the lowest temperatures."]}, "run_times": {"this_property": ["HSE06 single point with band energies, 2 runs (22 atoms, 3×3×3 k-mesh, bands at 3 k-points, spin-polarised): 21 to 88 min each on 32 vCPUs (Intel Xeon).", "PBEsol+U single point, 2 runs (22 atoms, 4 k-points, spin-polarised): 29 to 40 s each on 4 vCPUs (Intel Xeon).", "PBEsol+U search for the lowest filling of the orbitals (22 atoms, 4 k-points, spin-polarised, light settings): 5.2 min on 4 vCPUs (Intel Xeon).", "r²SCAN+rVV10 single point with independent-particle optics, 2 runs (22 atoms, 54 k-points, spin-polarised): 2.0 min (1 k-point for the optics, 99 empty bands) and 73 min (178 empty bands, k·p interpolation between the k-points) on 16 vCPUs (Intel Xeon).", "Together these used 79 vCPU-hours."]}}